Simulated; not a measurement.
{"subject": "A step of wet etching: the Ge–Si bond of GeH(SiH₃)F–SiH₃, attacked in water by HF₂⁻, with 3 further water molecules", "context": "The cluster is a free molecule that stands for one site of SiGe, with no lattice to hold it. The etchant is met in buffered and dilute HF. Clusters and etchants are crossed systematically, so this needn't be a workable etch, and one step's rate isn't a film's etch rate.", "cluster_smiles": "[F][GeH:1]([SiH3])[SiH3:2]", "etchant_smiles": "[F-:3].F", "numbered_atoms": "1 is the centre, 2 leaves it, and 3 or an atom like it attacks. Protons on N, O, S and halogens are free to move, so the names are of the starting forms.", "total_charge": -1, "method": {"search": "A learned potential (OrbMol-v2), with a correction for the solvent that we fitted to DFT, searched at random for the complexes, intermediates and saddles, with protons passing directly or by way of the other molecules. It kept only paths on which the named etchant breaks the named bond, though a water may bind the centre too, and which leave the cluster's other bonds whole. So an attack by another of the molecules, on another bond or on a capping group may be faster. Most of that search ran on a quicker network that we taught to copy the potential, which then refined the lowest. All structures are closed shells, so no path by way of radicals, or of the solid's own electrons and holes, was searched.", "structures_and_vibrations": "B3LYP-D4 in PySCF, in a C-PCM continuum of water with SMD's radii (but at least 2 Å for metals), then converged the lowest candidates, followed each saddle downhill to both its ends by relaxations in short steps, and gave the vibrations, by differences of its forces. Its basis is def2-SVP on H to F, and def2-TZVP on heavier atoms without the main groups' f functions, with diffuse functions on N, chalcogens and halogens. Every structure, vibration and energy here is from DFT or beyond. ", "energies": "Final energies are single points by PySCF, in the def2-TZVPD basis with density fitting, in SMD's continuum of water at 25 °C, with SMD18's radii for Br and I and at least 2 Å for each metal. Elements past Kr have def2's scalar-relativistic core potentials, and there is no other relativity, no spin–orbit coupling and no counterpoise correction. The second continuum is C-PCM, with 1.2 times the van der Waals radii (1.32 Å for H, and at least 2.4 Å for metals) and no surface tensions. The values in a vacuum are on the same structures. There most ions with two or more negative charges don't bind their last electrons, which only the basis holds in. CCSD(T) is a composite estimate of its basis limit in a vacuum, with ωB97M-V's solvation energy added: Hartree–Fock in quadruple zeta, MP2's correlation extrapolated from triple and quadruple zeta (both by PySCF), and Psi4's DLPNO-CCSD(T) less its local MP2 in triple zeta, with its normal cut-offs, but for a tight one on pairs and looser ones on triples. The bases are jun-cc-pV(n+d)Z for H, B to F and Al to Cl, cc-pwCVnZ for the d block, and aug-cc-pwCVnZ less its highest diffuse shell for the heavier p block, with core potentials from Cu on. The d block's outer cores and the heavier p block's d shells are correlated, and other cores are frozen. On 14 small reactions of ours, the local approximation was 0.014 eV (0.6% of their mean size) from canonical CCSD(T) on average, and at most 0.04 eV (3%), and bound every complex a little too weakly.", "charges_and_bond_orders": "Charges, Wiberg's bond orders (both in intrinsic atomic orbitals) and frontier levels are ωB97M-V's in SMD. Atoms are numbered by their lines in that point's own structure, and angles are in degrees.", "free_energies": "A free energy adds to each method's energy the zero-point and thermal terms of a rigid rotor and harmonic oscillator, with Grimme's free-rotor entropy for soft modes, at 1 mol/L. Each state is the lowest arrangement that was found for it, with no symmetry number or entropy of conformers, so values are for one bond. Changes of conformer and of hydrogen bonds, the moves of protons away from an intermediate's centre or within the reactants' and products' complexes, and a metal's uptake of water are all taken to be fast.", "barriers_and_rates": "The barrier is the largest rise in free energy along the path, from the separate reactants, their complex, or any intermediate that is reached before that rise's top. B3LYP-D4, with estimated thermal terms, judges which minima off the path are so reached. But where such a minimum seemed deep enough to raise the barrier, and its way in lay within about 30 kJ/mol of that top, ωB97M-V at 25 °C settles it for all methods. Every method's barrier is along the path that is lowest by ωB97M-V, which needn't be its own lowest. Rates are Eyring's, with no tunnelling or recrossing. The continuum is that of pure water at 25 °C at every temperature, which is a rough stand-in for a hot or concentrated bath, and its own entropy is counted in the energy. Bringing molecules together costs a gas's entropy here, so a barrier from the separate reactants probably grows too fast with temperature, by roughly 15 kJ/mol in 100 K, and these rates give no reliable activation energy."}, "known_errors": "These calculations missed their check against measurements, in every method. On 31 measured rates of molecules in water, ωB97M-V's barriers are 13 kJ/mol (17%) off on average, which is over a hundredfold in rate. It orders 49 of 53 clearly different pairs of molecules' rates rightly, but its differences are about as far off as the measured ones are large. Against 19 etch rates of Si, Ge and their compounds, each taken as one site's barrier, it's 27 kJ/mol (30%) off, and orders only 16 of 21 clear pairs rightly, so it doesn't predict selectivities. Its 22 activation energies are 30 kJ/mol (51%) too low on average. No molecule tested an oxidation, fluoride's attack on Si, or any bond of Si or Ge but Si–O, and nothing tested HfO₂, ZrO₂, a low-k film or any III–V compound but AlN. For bonds of Ge, ωB97M-V rightly makes SiGe slower than Si in TMAH, but with a barrier 40 kJ/mol (46%) too high. That of Ge in H₂O₂ is 57 (83%) too high, which wrongly makes it slower than Si there, though it really etches far faster. In our own tests, three new searches in place of the one, with an earlier and less thorough way of following them up, moved 102 barriers by 4 kJ/mol (6%) on average, 13 of them by over 10, and by at most 26. Converging and vibrating the structures again in a triple-zeta basis on every atom moved 21 smaller cases' barriers by 1.2 kJ/mol (1.4%) on average, and by at most 4. The forces leave out the grid's response. Adding it, on a finer grid, moved 34 structures' free energies by 0.3 kJ/mol on average (0.4% of a typical barrier), and by at most 3.", "separate_reactants": {"about": "The zero of every level is the cluster alone at 1 mol/L, and the etchant together with its waters at 1 mol/L, each in the continuum. The etchant's waters are arranged as in a further search, for forms with fewer hydrogen bonds, whose softer vibrations lower the free energy. ", "cluster": {"centre": "Ge2", "centre's_charge": 0.55, "centre's_neighbours": [{"atoms": "Ge2–Si4", "group": "SiH₃, which leaves", "length_ang": 2.4, "bond_order": 0.97, "charge": 0.44}, {"atoms": "Ge2–F1", "group": "F", "length_ang": 1.828, "bond_order": 0.58, "charge": -0.61, "hydrogen_bonds_accepted": 0, "angle_from_the_leaving_atom": 104}, {"atoms": "Ge2–Si3", "group": "SiH₃", "length_ang": 2.4, "bond_order": 0.97, "charge": 0.44, "angle_from_the_leaving_atom": 118}, {"atoms": "Ge2–H5", "group": "H", "length_ang": 1.543, "bond_order": 0.94, "charge": -0.08, "angle_from_the_leaving_atom": 113}], "highest_filled_eV": -9.676, "lowest_empty_eV": 0.758}, "etchant_with_its_waters": {"molecules": "HF₂⁻ + 3 H₂O", "highest_filled_eV": -11.33, "imaginary_modes_counted_as_real_per_cm": ["52i"]}}, "mechanism": "associative: the centre takes a new group, and the bond breaks afterwards", "lowest_path_found": [{"point": "the reactants' complex", "molecules": "GeSi₂H₇F + HF₂⁻ + 3 H₂O", "free_energy_at_25_C_kJ_per_mol": {"ωB97M-V": 30.6, "PBE0-D3(BJ)": 32.8, "r²SCAN-D4": 27.6, "LC-ωPBE-D3(BJ)": 33.8, "ωB97M-V in C-PCM": 26.4}, "energy_without_thermal_terms_by_ωB97M-V_kJ_per_mol": -36.5, "centre": "Ge2", "centre's_charge": 0.51, "centre's_neighbours": [{"atoms": "Ge2–Si4", "group": "SiH₃, which leaves", "length_ang": 2.392, "bond_order": 0.97, "charge": 0.43}, {"atoms": "Ge2–F1", "group": "F", "length_ang": 1.888, "bond_order": 0.48, "charge": -0.62, "hydrogen_bonds_accepted": 1, "angle_from_the_leaving_atom": 100}, {"atoms": "Ge2–Si3", "group": "SiH₃", "length_ang": 2.394, "bond_order": 0.97, "charge": 0.45, "angle_from_the_leaving_atom": 119}, {"atoms": "Ge2–H10", "group": "H", "length_ang": 1.536, "bond_order": 0.94, "charge": -0.07, "angle_from_the_leaving_atom": 118}]}, {"point": "saddle 1", "what": "Between the two ends of its descents, Ge2–F5 forms.", "unstable_mode_per_cm": "74i", "that_mode_mostly_changes": ["Ge2–F5"], "free_energy_at_25_C_kJ_per_mol": {"ωB97M-V": 46.7, "PBE0-D3(BJ)": 51.0, "r²SCAN-D4": 46.3, "LC-ωPBE-D3(BJ)": 49.6, "ωB97M-V in C-PCM": 42.4}, "energy_without_thermal_terms_by_ωB97M-V_kJ_per_mol": -20.6, "centre": "Ge2", "centre's_charge": 0.54, "centre's_neighbours": [{"atoms": "Ge2–Si4", "group": "SiH₃, which leaves", "length_ang": 2.395, "bond_order": 0.97, "charge": 0.44}, {"atoms": "Ge2–F1", "group": "F", "length_ang": 1.841, "bond_order": 0.56, "charge": -0.62, "hydrogen_bonds_accepted": 0, "angle_from_the_leaving_atom": 101}, {"atoms": "Ge2–Si3", "group": "SiH₃", "length_ang": 2.395, "bond_order": 0.97, "charge": 0.45, "angle_from_the_leaving_atom": 120}, {"atoms": "Ge2–F5", "group": "F", "length_ang": 3.218, "bond_order": 0, "charge": -0.65, "hydrogen_bonds_accepted": 2, "angle_from_the_leaving_atom": 64}, {"atoms": "Ge2–H10", "group": "H", "length_ang": 1.545, "bond_order": 0.94, "charge": -0.09, "angle_from_the_leaving_atom": 115}]}, {"point": "intermediate 1", "what": "an adduct", "molecules": "GeSi₂H₈F₃⁻ + 3 H₂O", "free_energy_at_25_C_kJ_per_mol": {"ωB97M-V": 24.4, "PBE0-D3(BJ)": 31.1, "r²SCAN-D4": 23.5, "LC-ωPBE-D3(BJ)": 30.4, "ωB97M-V in C-PCM": 20.1}, "energy_without_thermal_terms_by_ωB97M-V_kJ_per_mol": -45.7, "centre": "Ge2", "centre's_charge": 0.53, "centre's_neighbours": [{"atoms": "Ge2–Si4", "group": "SiH₃, which leaves", "length_ang": 2.388, "bond_order": 0.97, "charge": 0.45}, {"atoms": "Ge2–F1", "group": "F", "length_ang": 1.906, "bond_order": 0.46, "charge": -0.64, "hydrogen_bonds_accepted": 1, "angle_from_the_leaving_atom": 100}, {"atoms": "Ge2–Si3", "group": "SiH₃", "length_ang": 2.392, "bond_order": 0.97, "charge": 0.43, "angle_from_the_leaving_atom": 119}, {"atoms": "Ge2–F5", "group": "F", "length_ang": 2.338, "bond_order": 0.17, "charge": -0.62, "hydrogen_bonds_accepted": 2, "angle_from_the_leaving_atom": 82}, {"atoms": "Ge2–H10", "group": "H", "length_ang": 1.535, "bond_order": 0.94, "charge": -0.08, "angle_from_the_leaving_atom": 117}]}, {"point": "held point 1", "what": "No lower saddle was found for this part, in which Ge2–Si4 breaks. In its place this is the structure relaxed with Ge2–Si4 held apart, from which DFT falls to the bonded side when it's let go.", "force_left_on_that_bond_eV_per_ang": 0.1, "free_energy_at_25_C_kJ_per_mol": {"ωB97M-V": 152.6, "PBE0-D3(BJ)": 157.3, "r²SCAN-D4": 149.1, "LC-ωPBE-D3(BJ)": 171.6, "ωB97M-V in C-PCM": 148.6}, "energy_without_thermal_terms_by_ωB97M-V_kJ_per_mol": 92.0, "centre": "Ge2", "centre's_charge": 1.09, "centre's_neighbours": [{"atoms": "Ge2–Si4", "group": "SiH₃, which leaves", "length_ang": 3.907, "bond_order": 0.06, "charge": -0.29}, {"atoms": "Ge2–F1", "group": "F", "length_ang": 1.813, "bond_order": 0.57, "charge": -0.61, "hydrogen_bonds_accepted": 0, "angle_from_the_leaving_atom": 75}, {"atoms": "Ge2–Si3", "group": "SiH₃", "length_ang": 2.385, "bond_order": 0.94, "charge": 0.44, "angle_from_the_leaving_atom": 66}, {"atoms": "Ge2–F5", "group": "F", "length_ang": 1.805, "bond_order": 0.59, "charge": -0.6, "hydrogen_bonds_accepted": 0, "angle_from_the_leaving_atom": 166}, {"atoms": "Ge2–H10", "group": "H", "length_ang": 1.528, "bond_order": 0.91, "charge": -0.09, "angle_from_the_leaving_atom": 86}]}, {"point": "intermediate 2", "what": "an intermediate with the bond broken and a new group on the centre", "molecules": "GeSiH₄F₂ + SiH₃⁻ + HF + 3 H₂O", "free_energy_at_25_C_kJ_per_mol": {"ωB97M-V": 145.4, "PBE0-D3(BJ)": 148.5, "r²SCAN-D4": 140.5, "LC-ωPBE-D3(BJ)": 163.5, "ωB97M-V in C-PCM": 140.7}, "energy_without_thermal_terms_by_ωB97M-V_kJ_per_mol": 86.2, "centre": "Ge2", "centre's_charge": 1.1, "centre's_neighbours": [{"atoms": "Ge2–Si4", "group": "SiH₃, which leaves", "length_ang": 3.736, "bond_order": 0.03, "charge": -0.27}, {"atoms": "Ge2–F1", "group": "F", "length_ang": 1.802, "bond_order": 0.59, "charge": -0.6, "hydrogen_bonds_accepted": 0, "angle_from_the_leaving_atom": 163}, {"atoms": "Ge2–Si3", "group": "SiH₃", "length_ang": 2.389, "bond_order": 0.94, "charge": 0.45, "angle_from_the_leaving_atom": 79}, {"atoms": "Ge2–F6", "group": "F", "length_ang": 1.812, "bond_order": 0.57, "charge": -0.61, "hydrogen_bonds_accepted": 0, "angle_from_the_leaving_atom": 96}, {"atoms": "Ge2–H10", "group": "H", "length_ang": 1.528, "bond_order": 0.91, "charge": -0.09, "angle_from_the_leaving_atom": 60}]}, {"point": "saddle 2", "what": "Between the two ends of its descents, Ge2–F5 forms, H17 moves from F5 to O9 and H23 moves from O9 to Si4.", "unstable_mode_per_cm": "118i", "that_mode_mostly_changes": ["Ge2–F5", "O9–H17", "F5–H17"], "free_energy_at_25_C_kJ_per_mol": {"ωB97M-V": 150.6, "PBE0-D3(BJ)": 152.8, "r²SCAN-D4": 142.9, "LC-ωPBE-D3(BJ)": 167.4, "ωB97M-V in C-PCM": 146.8}, "energy_without_thermal_terms_by_ωB97M-V_kJ_per_mol": 87.9, "centre": "Ge2", "centre's_charge": 1.1, "centre's_neighbours": [{"atoms": "Ge2–Si4", "group": "SiH₃, which leaves", "length_ang": 3.8, "bond_order": 0, "charge": -0.27}, {"atoms": "Ge2–F1", "group": "F", "length_ang": 1.8, "bond_order": 0.6, "charge": -0.6, "hydrogen_bonds_accepted": 0, "angle_from_the_leaving_atom": 163}, {"atoms": "Ge2–Si3", "group": "SiH₃", "length_ang": 2.385, "bond_order": 0.94, "charge": 0.45, "angle_from_the_leaving_atom": 78}, {"atoms": "Ge2–F5", "group": "F", "length_ang": 2.457, "bond_order": 0.14, "charge": -0.61, "hydrogen_bonds_accepted": 1, "angle_from_the_leaving_atom": 87}, {"atoms": "Ge2–F6", "group": "F", "length_ang": 1.827, "bond_order": 0.55, "charge": -0.63, "hydrogen_bonds_accepted": 0, "angle_from_the_leaving_atom": 98}, {"atoms": "Ge2–H10", "group": "H", "length_ang": 1.527, "bond_order": 0.91, "charge": -0.09, "angle_from_the_leaving_atom": 60}], "other_changing_bonds": [{"atoms": "F5–H17", "length_ang": 1.148, "bond_order": 0.4}, {"atoms": "O9–H17", "length_ang": 1.201, "bond_order": 0.43}]}, {"point": "the products' complex", "molecules": "GeSiH₄F₃⁻ + SiH₄ + 3 H₂O", "free_energy_at_25_C_kJ_per_mol": {"ωB97M-V": -11.5, "PBE0-D3(BJ)": 12.4, "r²SCAN-D4": -6.3, "LC-ωPBE-D3(BJ)": 3.5, "ωB97M-V in C-PCM": -11.7}, "energy_without_thermal_terms_by_ωB97M-V_kJ_per_mol": -70.3, "centre": "Ge2", "centre's_charge": 1.13, "centre's_neighbours": [{"atoms": "Ge2–Si4", "group": "SiH₄, which leaves", "length_ang": 4.25, "bond_order": 0, "charge": 0.57}, {"atoms": "Ge2–F1", "group": "F", "length_ang": 1.889, "bond_order": 0.47, "charge": -0.67, "hydrogen_bonds_accepted": 0}, {"atoms": "Ge2–Si3", "group": "SiH₃", "length_ang": 2.39, "bond_order": 0.94, "charge": 0.4}, {"atoms": "Ge2–F5", "group": "F", "length_ang": 1.805, "bond_order": 0.59, "charge": -0.6, "hydrogen_bonds_accepted": 0}, {"atoms": "Ge2–F6", "group": "F", "length_ang": 2.042, "bond_order": 0.32, "charge": -0.63, "hydrogen_bonds_accepted": 2}, {"atoms": "Ge2–H10", "group": "H", "length_ang": 1.532, "bond_order": 0.9, "charge": -0.12}], "imaginary_modes_counted_as_real_per_cm": ["38i"]}], "barrier": {"at_25_C_kJ_per_mol": {"ωB97M-V": 152.6, "PBE0-D3(BJ)": 157.3, "r²SCAN-D4": 149.1, "LC-ωPBE-D3(BJ)": 171.6, "ωB97M-V in C-PCM": 148.6}, "range_over_the_methods_kJ_per_mol": 23.0, "that_range_as_percent_of_ωB97M-V's_barrier": 15, "by_ωB97M-V_it_runs": "from the separate reactants to held point 1", "its_parts_by_ωB97M-V_kJ_per_mol": {"energy_in_a_vacuum": 81.4, "the_continuum": 10.6, "zero_point_energy": 1.5, "thermal_enthalpy": -2.8, "minus_T_times_entropy": 61.9}, "the_same_rise_by_the_structures'_B3LYP-D4_kJ_per_mol": 175.4}, "rates": [{"celsius": 25, "barrier_by_ωB97M-V_kJ_per_mol": 152.6, "log10_of_the_rate_per_second_with_1_mol_per_L_of_etchant": {"ωB97M-V": -13.9, "PBE0-D3(BJ)": -14.8, "r²SCAN-D4": -13.3, "LC-ωPBE-D3(BJ)": -17.3, "ωB97M-V in C-PCM": -13.2}, "log10_of_the_dilute_rate_constant_from_the_separate_reactants_by_ωB97M-V_L_per_mol_s": -13.9}, {"celsius": 80, "barrier_by_ωB97M-V_kJ_per_mol": 163.7, "log10_of_the_rate_per_second_with_1_mol_per_L_of_etchant": {"ωB97M-V": -11.3, "PBE0-D3(BJ)": -12.0, "r²SCAN-D4": -10.8, "LC-ωPBE-D3(BJ)": -14.1, "ωB97M-V in C-PCM": -10.7}}], "another_path": {"mechanism": "associative: the centre takes a new group, and the bond breaks afterwards", "points": ["the reactants' complex", "saddle 1", "intermediate 1", {"point": "saddle 3", "what": "Between the two ends of its descents, Ge2–F5 forms, Ge2–Si4 breaks, H17 moves from F5 to O9 and H23 moves from O9 to Si4.", "unstable_mode_per_cm": "102i", "that_mode_mostly_changes": ["F5–H17", "O9–H17", "Ge2–F5"], "free_energy_at_25_C_kJ_per_mol": {"ωB97M-V": 154.1, "PBE0-D3(BJ)": 154.6, "r²SCAN-D4": 143.6, "LC-ωPBE-D3(BJ)": 170.7, "ωB97M-V in C-PCM": 150.2}, "energy_without_thermal_terms_by_ωB97M-V_kJ_per_mol": 88.8, "centre": "Ge2", "centre's_charge": 1.06, "centre's_neighbours": [{"atoms": "Ge2–Si4", "group": "SiH₃, which leaves", "length_ang": 3.458, "bond_order": 0.13, "charge": -0.25}, {"atoms": "Ge2–F1", "group": "F", "length_ang": 1.812, "bond_order": 0.58, "charge": -0.61, "hydrogen_bonds_accepted": 0, "angle_from_the_leaving_atom": 86}, {"atoms": "Ge2–Si3", "group": "SiH₃", "length_ang": 2.385, "bond_order": 0.94, "charge": 0.44, "angle_from_the_leaving_atom": 73}, {"atoms": "Ge2–F5", "group": "F", "length_ang": 2.824, "bond_order": 0.06, "charge": -0.61, "hydrogen_bonds_accepted": 2, "angle_from_the_leaving_atom": 95}, {"atoms": "Ge2–F6", "group": "F", "length_ang": 1.822, "bond_order": 0.56, "charge": -0.61, "hydrogen_bonds_accepted": 0, "angle_from_the_leaving_atom": 179}, {"atoms": "Ge2–H10", "group": "H", "length_ang": 1.525, "bond_order": 0.91, "charge": -0.08, "angle_from_the_leaving_atom": 77}], "other_changing_bonds": [{"atoms": "F5–H17", "length_ang": 1.16, "bond_order": 0.39}, {"atoms": "O9–H17", "length_ang": 1.195, "bond_order": 0.44}]}, "the products' complex"], "barrier_at_25_C_kJ_per_mol": {"ωB97M-V": 154.1, "PBE0-D3(BJ)": 154.6, "r²SCAN-D4": 143.6, "LC-ωPBE-D3(BJ)": 170.7, "ωB97M-V in C-PCM": 150.2}}, "other_minima": [{"point": "intermediate 3", "what": "an adduct", "molecules": "GeSi₂H₉OF + HF₂⁻ + 2 H₂O", "free_energy_at_25_C_kJ_per_mol": {"ωB97M-V": 29.2, "PBE0-D3(BJ)": 28.8, "r²SCAN-D4": 24.6, "LC-ωPBE-D3(BJ)": 31.6, "ωB97M-V in C-PCM": 20.2}, "energy_without_thermal_terms_by_ωB97M-V_kJ_per_mol": -39.1, "centre": "Ge2", "centre's_charge": 0.53, "centre's_neighbours": [{"atoms": "Ge2–Si4", "group": "SiH₃, which leaves", "length_ang": 2.394, "bond_order": 0.97, "charge": 0.43}, {"atoms": "Ge2–F1", "group": "F", "length_ang": 1.88, "bond_order": 0.49, "charge": -0.66, "hydrogen_bonds_accepted": 0, "angle_from_the_leaving_atom": 99}, {"atoms": "Ge2–Si3", "group": "SiH₃", "length_ang": 2.389, "bond_order": 0.97, "charge": 0.44, "angle_from_the_leaving_atom": 120}, {"atoms": "Ge2–O7", "group": "OH₂", "length_ang": 2.503, "bond_order": 0.17, "charge": -0.78, "hydrogen_bonds_accepted": 0, "angle_from_the_leaving_atom": 84}, {"atoms": "Ge2–H10", "group": "H", "length_ang": 1.539, "bond_order": 0.94, "charge": -0.09, "angle_from_the_leaving_atom": 116}]}], "net_reaction": {"about": "That bond's reaction with the neutral reagent, between separate molecules in the continuum with no explicit water, each at 1 mol/L but for water, which is pure. Against eight measured equilibria, ωB97M-V's net reactions are 28 kJ/mol (109%) too favourable for the four in which HF replaces a borate's OH, and 6 (47%) off on average for the rest. Against the NBS tables (Wagman et al., J. Phys. Chem. Ref. Data 11, Suppl. 2, 1982), ωB97M-V in SMD hydrates a lone HF 14 kJ/mol (43%) too weakly, and a water 4 kJ/mol (16%) too strongly, which by itself makes the side with HF too high.", "smiles": "F + [F][GeH]([SiH3])[SiH3] >> [F][GeH]([F])[SiH3] + [SiH4]", "free_energy_at_25_C_kJ_per_mol": {"ωB97M-V": -58.6, "PBE0-D3(BJ)": -41.0, "r²SCAN-D4": -55.8, "LC-ωPBE-D3(BJ)": -48.9, "CCSD(T)": -48.7, "ωB97M-V in C-PCM": -55.7}, "energy_without_thermal_terms_by_ωB97M-V_kJ_per_mol": -49.7}, "other_saddles_or_held_points": {"about": "These are the structures' own B3LYP-D4 energies, with no thermal terms, above the reactants' complex. None is on the paths above.", "list": [{"between": ["the reactants' complex", "intermediate 3"], "is_a_saddle": false, "energy_kJ_per_mol": 9.9, "changing_bonds_ang": ["Ge–O 3.46"]}, {"between": ["the products' complex", "an intermediate with the bond broken and a new group on the centre"], "is_a_saddle": true, "energy_kJ_per_mol": 141.3, "changing_bonds_ang": ["Si–H 2.07", "O–H 1.23", "O–H 1.20", "O–H 1.09"]}, {"between": ["the reactants' complex", "the products' complex"], "is_a_saddle": true, "energy_kJ_per_mol": 142.0, "changing_bonds_ang": ["Ge–Si 3.44", "Ge–F 2.83", "Ge–F 1.82", "Si–H 2.33", "F–H 1.18", "O–H 1.18"]}, {"between": ["intermediate 1", "an intermediate with the bond broken and a new group on the centre"], "is_a_saddle": false, "energy_kJ_per_mol": 147.5, "changing_bonds_ang": ["Ge–Si 3.91"]}, {"between": ["intermediate 2", "an intermediate with the bond broken and a new group on the centre"], "is_a_saddle": true, "energy_kJ_per_mol": 148.1, "changing_bonds_ang": ["Ge–F 2.50", "F–H 1.16", "O–H 1.19"]}, {"between": ["the products' complex", "an intermediate with the bond broken and a new group on the centre"], "is_a_saddle": true, "energy_kJ_per_mol": 153.7, "changing_bonds_ang": ["Ge–O 2.34", "Si–H 1.96", "F–H 1.05", "O–H 1.33", "O–H 1.14"]}]}, "starts_in_the_search": 7850, "doubts": ["Some of these results are doubtful; see the notes after them."], "series": ["Ge(SiH₃)–SiH₃, with H or F on the centre, in which what changes is the number of F groups on the centre", "GeH(SiH₃)F–SiH₃ with each etchant"], "structures_ang": {"the separate cluster": ["F 0.596 1.262 1.835", "Ge -0.312 0.714 0.346", "Si 1.343 0.809 -1.389", "Si -1.182 -1.435 0.966", "H -1.403 1.798 0.210", "H 0.710 0.418 -2.673", "H 1.881 2.188 -1.490", "H 2.442 -0.135 -1.065", "H -2.054 -1.297 2.159", "H -0.053 -2.347 1.273", "H -1.967 -1.975 -0.172"], "the reactants' complex": ["F 2.051 -1.155 -0.888", "Ge 0.194 -0.827 -0.796", "Si -0.531 -2.137 -2.664", "Si 0.181 1.558 -0.993", "F -2.658 0.477 1.842", "F -0.790 0.316 3.145", "O 3.426 0.089 1.162", "O 1.492 1.542 2.538", "O -2.323 -0.342 -0.625", "H -0.042 -1.424 0.600", "H 0.590 -2.973 -3.163", "H -0.984 -1.231 -3.750", "H -1.661 -3.015 -2.266", "H 1.572 2.075 -0.980", "H -0.585 2.176 0.116", "H -0.456 1.923 -2.284", "H -1.712 0.397 2.498", "H 2.714 0.592 1.619", "H 2.973 -0.364 0.424", "H -2.867 -1.139 -0.710", "H 0.627 1.105 2.730", "H 1.262 2.393 2.137", "H -2.474 -0.034 0.308"], "saddle 1": ["F -2.764 1.817 0.990", "Ge -1.432 0.890 0.123", "Si -2.671 -0.277 -1.562", "Si -0.433 -0.311 1.938", "F -0.389 -2.073 -0.580", "F 0.320 -3.950 0.574", "O 3.102 0.736 0.112", "O 1.183 -0.264 -1.527", "O 1.802 2.708 1.554", "H -0.579 2.054 -0.428", "H -3.325 -1.476 -0.986", "H -1.818 -0.647 -2.715", "H -3.736 0.647 -2.043", "H -1.259 -1.499 2.261", "H 0.962 -0.709 1.646", "H -0.437 0.592 3.120", "H 0.000 -3.099 0.059", "H 3.801 1.100 -0.451", "H 2.443 0.344 -0.516", "H 0.630 -1.028 -1.205", "H 1.367 -0.443 -2.460", "H 0.977 2.877 1.076", "H 2.257 2.012 1.020"], "intermediate 1": ["F 1.966 -0.488 1.742", "Ge 0.308 0.136 1.039", "Si 1.154 1.165 -0.947", "Si -0.431 1.510 2.847", "F -1.754 0.781 0.147", "F -2.357 2.943 -0.575", "O 2.540 -2.569 -0.027", "O -1.973 -1.181 -1.647", "O 0.528 -2.325 -1.971", "H -0.330 -1.256 0.930", "H 1.148 2.639 -0.753", "H 2.552 0.731 -1.201", "H 0.320 0.841 -2.128", "H -1.695 0.973 3.412", "H 0.591 1.566 3.925", "H -0.674 2.888 2.350", "H -2.095 2.022 -0.264", "H 1.805 -2.438 -0.666", "H 2.419 -1.864 0.638", "H -2.601 -1.828 -1.293", "H -1.949 -0.455 -0.976", "H -0.357 -1.908 -1.827", "H 0.884 -1.884 -2.755"], "held point 1": ["F -1.837 2.141 2.385", "Ge -1.860 0.686 1.304", "Si -0.014 -0.693 1.921", "Si 1.613 2.351 0.653", "F -3.370 -0.001 2.016", "F -2.159 -1.528 -0.143", "O -0.810 -1.260 -2.071", "O 1.456 -2.715 -1.722", "O -0.112 1.307 -2.024", "H -2.278 1.271 -0.043", "H 0.860 0.061 2.849", "H -0.587 -1.865 2.632", "H 0.721 -1.132 0.720", "H 1.360 2.964 2.025", "H 2.294 3.565 0.024", "H 2.881 1.581 1.010", "H 0.312 1.560 -1.148", "H 0.014 -1.802 -1.961", "H -0.514 -0.303 -2.074", "H 1.697 -2.637 -0.785", "H 1.327 -3.667 -1.862", "H -1.550 -1.420 -1.017", "H 0.554 1.535 -2.691"], "intermediate 2": ["F 2.178 -0.246 -3.603", "Ge 1.969 0.298 -1.898", "Si -0.017 1.618 -1.758", "Si 1.426 0.333 1.798", "F -0.030 -1.462 -2.050", "F 3.362 1.457 -1.910", "O -1.958 0.540 2.262", "O -3.033 -1.488 0.797", "O -0.453 -2.014 0.225", "H 2.492 -0.859 -1.049", "H 0.390 3.009 -1.448", "H -0.668 1.562 -3.089", "H -0.905 1.084 -0.708", "H 1.597 1.358 2.912", "H 2.746 -0.400 1.989", "H 1.879 1.239 0.649", "H -0.231 -1.710 -1.041", "H -2.105 1.409 1.856", "H -0.999 0.347 2.093", "H -3.452 -2.126 1.394", "H -2.768 -0.725 1.372", "H -1.425 -1.901 0.419", "H 0.004 -1.324 0.789"], "saddle 2": ["F 2.080 -0.341 -3.663", "Ge 1.907 0.223 -1.962", "Si 0.001 1.642 -1.755", "Si 1.417 0.324 1.805", "F 0.051 -1.387 -2.009", "F 3.323 1.373 -2.056", "O -1.982 0.489 2.307", "O -2.982 -1.481 0.727", "O -0.423 -1.966 0.217", "H 2.493 -0.875 -1.078", "H 0.467 3.019 -1.463", "H -0.698 1.614 -3.063", "H -0.882 1.151 -0.678", "H 1.493 1.329 2.947", "H 2.740 -0.383 2.061", "H 1.900 1.257 0.695", "H -0.194 -1.675 -0.925", "H -2.141 1.382 1.963", "H -1.023 0.319 2.121", "H -3.416 -2.150 1.278", "H -2.758 -0.737 1.344", "H -1.406 -1.854 0.390", "H 0.033 -1.273 0.798"], "the products' complex": ["F -2.967 1.378 1.702", "Ge -1.912 0.101 0.795", "Si 0.205 0.848 1.612", "Si -0.316 3.123 -1.732", "F -2.690 -1.209 1.764", "F -0.879 -1.419 -0.095", "O 1.070 -1.071 -1.896", "O 2.817 -2.176 0.039", "O 0.522 -3.141 1.394", "H -2.637 0.299 -0.540", "H 0.062 2.099 2.396", "H 0.773 -0.220 2.470", "H 1.105 1.085 0.458", "H -1.065 3.025 -0.454", "H -1.077 3.967 -2.686", "H 1.013 3.731 -1.477", "H -0.063 -2.554 0.859", "H 2.323 -1.740 -0.689", "H 1.162 -0.119 -2.049", "H 2.101 -2.576 0.579", "H -0.139 1.764 -2.300", "H 0.306 -1.151 -1.275", "H 0.287 -4.042 1.125"], "saddle 3": ["F 2.301 -1.989 1.370", "Ge 0.882 -1.550 0.332", "Si -1.050 -2.069 1.630", "Si 0.398 1.063 2.544", "F -1.209 -0.810 -1.415", "F 1.099 -2.922 -0.848", "O 0.320 2.522 -2.102", "O 0.483 0.074 -3.332", "O -1.245 1.290 -0.352", "H 1.381 -0.348 -0.461", "H -0.652 -2.029 3.056", "H -2.160 -1.141 1.346", "H -1.450 -3.459 1.276", "H -0.511 1.092 3.764", "H 1.604 0.398 3.187", "H 0.895 2.502 2.601", "H -1.268 0.222 -0.888", "H 0.475 1.697 -2.629", "H 1.188 2.765 -1.745", "H 0.054 0.035 -4.201", "H -0.153 -0.350 -2.710", "H -0.648 1.850 -0.937", "H -0.736 1.158 0.514"], "intermediate 3": ["F -3.836 0.628 -0.534", "Ge -1.958 0.713 -0.572", "Si -1.566 0.402 -2.908", "Si -1.457 -1.051 0.967", "F 2.611 0.070 2.858", "F 2.761 -1.787 1.538", "O 0.526 0.996 -0.684", "O 1.229 2.046 1.752", "O 1.901 -1.367 -0.938", "H -1.819 2.148 -0.035", "H -1.046 1.652 -3.519", "H -2.825 0.019 -3.601", "H -0.568 -0.681 -3.102", "H -2.710 -1.528 1.608", "H -0.522 -0.585 2.021", "H -0.835 -2.185 0.238", "H 2.686 -0.861 2.201", "H 0.804 1.378 0.185", "H 1.036 0.155 -0.782", "H 1.240 -2.050 -1.125", "H 0.405 2.132 2.255", "H 2.219 -1.564 -0.022", "H 1.727 1.318 2.202"]}, "notes_on_the_results": {"doubts": ["The highest point of the climb is held point 1, and no saddle, so the barrier is only a rough one."]}, "run_times": ["search by a learned potential (OrbMol-v2) plus a model of solvation, 3 runs (11 to 23 atoms): 16 to 904 s each on 16 vCPUs (AMD EPYC).", "convergence of saddles, with the descents to their ends, by B3LYP-D4 in C-PCM water, in PySCF, 10 runs (23 atoms): 301 to 1,536 s each on 8 vCPUs (AMD EPYC, Intel Xeon).", "relaxation of the lowest candidates by B3LYP-D4 in C-PCM water, in PySCF, 5 runs (23 atoms): 276 to 428 s each on 8 vCPUs (AMD EPYC, Intel Xeon).", "vibrations by B3LYP-D4 in C-PCM water, in PySCF, 9 runs (23 atoms): 576 to 1,243 s each on 16 vCPUs (AMD EPYC, Intel Xeon).", "def2-TZVPD single points in PySCF, in four functionals in SMD water, and in ωB97M-V also in C-PCM and a vacuum, 18 runs (2 to 23 atoms): 11 to 786 s each on 4 vCPUs (AMD EPYC, Intel Xeon).", "relaxation of the lowest candidates by B3LYP-D4 in C-PCM water, in PySCF, 5 runs (2 to 12 atoms): 12 to 105 s each on 4 vCPUs (AMD EPYC).", "vibrations by B3LYP-D4 in C-PCM water, in PySCF, 5 runs (2 to 12 atoms): 7 to 193 s each on 4 vCPUs (AMD EPYC).", "search by a learned potential (OrbMol-v2) plus a model of solvation, 3 runs (2 to 8 atoms): 11 to 19 s each on 4 vCPUs (AMD EPYC)."]}